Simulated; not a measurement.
{"formula": "PbTiO3", "space_group": "P2_1/m", "property": "spin–orbit splittings at the band edges", "method": {"name": "r²SCAN with spin–orbit coupling", "program": "dft", "known_error": "In our tests on 11 semiconductors with no atom heavier than tellurium, r²SCAN's split-off energies were typically 5% under the measured ones (in Carrier and Wei, arXiv:cond-mat/0403409), while its gaps are usually too narrow, and its spin splittings have had only one test against measurement (Sakano et al., arXiv:1205.3005)."}, "notes": ["The bands, and so the gap, were made self-consistent with spin–orbit coupling, with no atom moved.", "The crystal has an inversion, which with time reversal keeps every level twofold, so no band's spins are split.", "Coordinates of k are in the reciprocal axes of the conventional cell.", "The remaining notes are on the crystal's structure and ground state.", "In a wide-gap oxide of Ti, V, Nb, Ta, Mo or W, the gap in r²SCAN is typically 0 to 15% below the measured edge of absorption, by our tests.", "With spin–orbit coupling a gap in r²SCAN is usually too narrow, so it needn't be nearer the real one than the gap without."], "caution": "The crystal's structure or ground state is in some doubt; see the notes after the results.", "values": {"r²SCAN_gap_without_the_coupling_eV": 3.39, "r²SCAN_gap_with_the_coupling_eV": 3.19, "valence_top_at": "zone-boundary point k = (0.5, 0, 0)", "conduction_bottom_at": "near k = (0.45, 0, 0.19)", "valence_spin_splitting_meV": 0, "valence_spin_splitting_coefficient_α_eV_Å": 0, "conduction_spin_splitting_meV": 0, "conduction_spin_splitting_coefficient_α_eV_Å": 0}, "structure": {"cell": {"a": 6.2, "b": 3.839, "c": 6.677, "beta": 106.03}, "sites": [["Pb", "2e", 0.0757, 0.25, 0.2832], ["Ti", "2e", 0.4552, 0.25, 0.8094], ["O", "2e", 0.1678, 0.25, 0.6315], ["O", "2e", 0.5461, 0.25, 0.1196], ["O", "2e", 0.6721, 0.25, 0.687]], "relaxed_in": "r²SCAN", "starting_structure": "a calculated one from the Alexandria database"}, "ground_state": {"method": "r²SCAN", "program": "dft", "energy_above_hull_meV_per_atom": 19, "magnetic_order": "none"}, "notes_on_the_results": {"notes": ["Without the coupling, neither edge is a threefold level that lies clear of the other bands, so no split-off energy is given.", "The remaining notes are on the crystal's structure and ground state.", "The crystal lies 19 meV per atom above another structure of this formula, a measured one (COD 2107521) in space group P4mm."]}, "run_times": {"this_property": ["r²SCAN+SOC single point with band energies (10 atoms, 60 k-points, with a search for the band edges over many further k-points): 8 s on 16 vCPUs (AMD EPYC)."]}}